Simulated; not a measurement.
{"formula": "Ra3Co2H12", "space_group": "P-3m1", "property": "spin–orbit splittings at the band edges", "method": {"name": "r²SCAN with spin–orbit coupling", "program": "dft", "known_error": "In our tests on 11 semiconductors with no atom heavier than tellurium, r²SCAN's split-off energies were typically 5% under the measured ones (in Carrier and Wei, arXiv:cond-mat/0403409), while its gaps are usually too narrow, and its spin splittings have had only one test against measurement (Sakano et al., arXiv:1205.3005)."}, "notes": ["The bands, and so the gap, were made self-consistent with spin–orbit coupling, with no atom moved.", "The crystal has an inversion, which with time reversal keeps every level twofold, so no band's spins are split.", "The remaining notes are on the crystal's structure and ground state.", "Nearly all the compounds of Ra from which the hull is built are copies of like elements' compounds, so a missing competing phase is likelier than usual.", "The gap in r²SCAN is typically 20 to 30% too narrow, by our tests."], "values": {"r²SCAN_gap_without_the_coupling_eV": 2.38, "r²SCAN_gap_with_the_coupling_eV": 2.39, "valence_top_at": "A", "conduction_bottom_at": "K", "valence_spin_splitting_meV": 0, "valence_spin_splitting_coefficient_α_eV_Å": 0, "conduction_spin_splitting_meV": 0, "conduction_spin_splitting_coefficient_α_eV_Å": 0}, "structure": {"cell": {"a": 5.491, "c": 8.814}, "sites": [["Ra", "1a", 0, 0, 0], ["Ra", "2d", "1/3", "2/3", 0.3571], ["Co", "2d", "1/3", "2/3", 0.7621], ["H", "6i", 0.1973, 0.8027, 0.6627], ["H", "6i", 0.4616, 0.5384, 0.8667]], "relaxed_in": "r²SCAN", "starting_structure": "a guess, made by putting other elements into another crystal's structure, with its cell estimated from like compounds, by learned potentials and a fit to DFT's volumes"}, "ground_state": {"method": "r²SCAN", "program": "dft", "energy_above_hull_meV_per_atom": 0, "magnetic_order": "none"}, "notes_on_the_results": {"notes": ["Without the coupling, neither edge is a threefold level that lies clear of the other bands, so no split-off energy is given."]}, "run_times": {"this_property": ["r²SCAN+SOC single point with band energies (17 atoms, 75 k-points, with a search for the band edges over many further k-points): 71 s on 16 vCPUs (AMD EPYC)."]}}